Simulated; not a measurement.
{"formula": "Ba4Mg3Ga2", "space_group": "C2/m", "property": "plasma frequency and Fermi velocity", "method": {"name": "r²SCAN", "program": "The DFT code and BoltzTraP2 26.3.1", "known_error": "In our tests on 28 metals, its plasma frequencies missed the measured ones by 13% in the median and were mostly too high, most of all in the magnets Fe and FeSn, at 1.7 and 2.6 times the measured."}, "notes": ["BoltzTraP2 interpolated the bands from 1318 irreducible k-points. The sums over the Fermi surface are at 300 K, without spin–orbit coupling. The plasma frequency is Drude's, unscreened. All electrons are taken to have one mean free path λ, which isn't calculated. Correlations that make electrons heavier are left out.", "These are the figures of the magnetic order that is given, and can change much with that order."], "caution": "The crystal's structure or ground state is in some doubt; see the notes after the results.", "values": {"plasma_frequency_eV": 1.85, "rms_fermi_velocity_1e5_m_per_s": 2.72, "resistivity_times_mean_free_path_1e-16_ohm_m2": 43.0, "lowest_plasma_frequency_eV": 1.48, "highest_plasma_frequency_eV": 2.3, "resistivity_times_mean_free_path_along_best_axis_1e-16_ohm_m2": 31.0, "resistivity_times_mean_free_path_along_worst_axis_1e-16_ohm_m2": 58.2, "spin_polarisation_of_current_percent": 1}, "structure": {"cell": {"a": 17.965, "b": 4.764, "c": 8.009, "beta": 107.06}, "sites": [["Ba", "4i", 0.2304, 0, 0.1881], ["Ba", "4i", 0.4191, 0, 0.633], ["Mg", "2a", 0, 0, 0], ["Mg", "4i", 0.0861, 0, 0.7282], ["Ga", "4i", 0.4026, 0, 0.0544]], "relaxed_in": "r²SCAN", "starting_structure": "a calculated one from the Alexandria database"}, "ground_state": {"method": "r²SCAN", "program": "dft", "energy_above_hull_meV_per_atom": 69, "magnetic_order": "ferromagnetic", "kind_of_order_is_decided_in_this_method": false}, "notes_on_the_results": {"notes": ["The plasma frequency is 2.30 eV along b, 1.66 at 7° from a and 1.48 at 7° from the normal to the ab plane, with a root mean square of 1.85.", "The resistivity times λ is 31.0 × 10⁻¹⁶ Ω m² along b, 49.3 along a and 58.2 normal to the ab plane, with a harmonic mean of 43.0.", "The mean plasma frequency is 1.31 eV for the majority spin and 1.30 eV for the minority spin, which add in squares. In these sums the two spins have 0.33 and 0.32 states per eV and atom, with root-mean-square velocities of 2.72 and 2.73 × 10⁵ m/s. With one relaxation time, the current's spin polarisation is 1%, in favour of the majority spin.", "The remaining notes are on the crystal's structure and ground state.", "The magnetic order is undecided, since no order with opposed spins was tried. DFT often gives a metal weak moments that the real one lacks, so this one's may not be real."]}, "run_times": {"this_property": ["r²SCAN single point with band energies, 7 runs (9 atoms, 288 k-points, spin-polarised): from 30 s (bands at 69 k-points) to 1.7 min (bands at 1,318 k-points) on 16 vCPUs (AMD EPYC), summing to 7.7 min.", "BoltzTraP2, band interpolation and Boltzmann transport, 4 runs (9 atoms): from 3 s (13 bands, 69 irreducible k-points) to 8 s (14 bands, 1,318 irreducible k-points) on 4 vCPUs (Intel Xeon), summing to 18 s.", "Together these used 2.1 vCPU-hours."]}}